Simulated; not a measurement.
{"formula": "Hf6CuIn2", "space_group": "P-62m", "property": "optical response and colour of a metal", "method": {"name": "r²SCAN", "program": "dft", "known_error": "In our tests on 21 metals, its reflectance near 633 nm missed the measured one by 4 percentage points in the median, but by 19 to 28 in copper, TiN and AuAl₂, and in an earlier test by 38 in VN."}, "notes": ["The spectrum is that of independent particles, without local fields or spin–orbit coupling. The free electrons' damping isn't calculated, but taken as 0.1 eV. The transitions between bands are smeared by 0.1 eV, and their lifetimes, which would smooth peaks and dips, are left out.", "A reflectance is a flat surface's at normal incidence, and the colour is that of its mirror reflection in daylight. They and ε are means over polarisations. The film is free-standing and has that mean ε, and the sunlight is AM1.5G. The sphere is far smaller than the wavelength, and a value for a range is a mean over photon energy.", "The lowest plasmon is taken as the first energy at which ε₁ rises through zero with an ε₂ under 2, or under 5 if that zero is sharp. The strongest peak of energy loss can lie far higher. Over 8 eV ε₁ often grazes zero, so the plasmon can be many eV wide, and another zero could have counted. Its energy hasn't been tested against measurement."], "caution": "Some of these results are doubtful; see the notes after them.", "values": {"unscreened_plasma_energy_of_free_electrons_eV": 3.84, "least_unscreened_plasma_energy_over_polarisations_eV": 1.69, "polarisation_of_plasmon_and_onset": "along c", "lowest_plasmon_eV": 14.69, "interband_onset_eV": null, "reflectance_percent": {"450 nm": 48, "550 nm": 56, "633 nm": 56, "650 nm": 55}, "permittivity_at_633_nm": {"ε1": 1.6, "ε2": 25}, "interband_ε2": {"0.5 eV": 42, "0.75 eV": 27, "1 eV": 19, "1.25 eV": 15, "1.5 eV": 18, "2 eV": 24, "3 eV": 10, "5 eV": 8.8}, "colour_CIELAB": {"L*": 79, "a*": -1, "b*": 6, "C*": 6}, "sunlight_absorbed_by_an_opaque_piece_percent": 45, "daylight_through_a_10_nm_film_percent": 24, "width_of_hyperbolic_range_eV": 0.0, "absorption_of_a_small_sphere_in_water_um2_per_um3": {"400 to 700 nm": 18, "700 to 1350 nm": 5.8}, "mean_interband_ε2_from_800_to_2500_nm": 22}, "structure": {"cell": {"a": 7.976, "c": 3.424}, "sites": [["Hf", "3f", 0.3898, 0, 0], ["Hf", "3g", 0.7486, 0, 0.5], ["Cu", "1a", 0, 0, 0], ["In", "2d", "1/3", "2/3", 0.5]], "relaxed_in": "r²SCAN", "starting_structure": "a calculated one from the Alexandria database"}, "ground_state": {"method": "r²SCAN", "program": "dft", "energy_above_hull_meV_per_atom": 27, "magnetic_order": "none"}, "notes_on_the_results": {"notes": ["The free electrons' plasma energy is 3.84 eV (1.7 across c and 6.2 along c). The plasmon is given for light polarised along c, where the crystal conducts best. That polarisation's ε₁ first rises through zero at 3.42 eV, but with an ε₂ of 5.7 that is too damped to count as a plasmon. The lowest zero that is sharp, or has little loss, is the plasmon at 14.69 eV.", "Up to 8 eV, the mean ε₂ of the transitions between bands has a local peak of 25 at 1.9 eV. For light polarised along c, the ε₂ of the transitions between bands is already over 1 at 0.3 eV, the lowest energy that is looked at, so no onset is given. A clear window, in which it stays under 1 just above the plasmon, is looked for only where the plasmon lies under 5 eV.", "At 633 nm, by axis, ε is 3.1 + 28i across c and −1.3 + 19i along c. Depending on the polarisation, it reflects 57% across c and 54% along c, a contrast of 3 points.", "The absorption of a small sphere of it in water has no strong, clear peak between 0.5 and 5 eV, but rises to 52 μm² per μm³ by 5 eV. The sphere's plasmon needs ε₁ near −3.5 and a small ε₂.", "From 0.61 eV to 2.03 eV, ε₁ is negative for one polarisation and positive for another, and that is the widest of several such stretches. But to count as hyperbolic it has to be larger in size than ε₂ in both, and no such range is 0.05 eV wide. Within that stretch it comes nearest at 1.24 eV, where ε is 8.9 + 17i across c and −8.3 + 15i along c.", "Its free electrons move almost only along one direction. Such a metal often opens a gap by a Peierls distortion, which needs a larger cell or less symmetry than the relaxation allows."]}, "run_times": {"this_property": ["r²SCAN single point with independent-particle optics (9 atoms, 468 k-points, 188 bands, k·p interpolation between the k-points): 3.0 min on 4 vCPUs (Intel Xeon)."]}}